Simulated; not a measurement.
{"formula": "Mn2CrGa", "space_group": "P4/mmm", "property": "orbital make-up of the electronic states", "method": {"name": "r²SCAN, with Löwdin's projections of the states", "program": "our DFT code", "known_error": "In our tests on 61 crystals, our DFT code and VASP agreed within 0.05 eV on a centre and 1 point on a share nine times in ten, but another choice of orbitals often changes a share by 10 to 60% of itself, and typically moves a centre by 0.1 eV, or by 0.3 for an early metal's d and 0.7 for a metal's p."}, "notes": ["Our DFT code projects the states on free atoms' orbitals, made orthogonal by Löwdin's method, and our own script averages over energy, so counts and shares are approximate.", "A shell's centre is the mean energy of the middle 80% of its filled states, over all its element's atoms, and its marks are the means around their 10% and 90% points. Its count includes its share of the bonds, so a formally empty shell has one too.", "Energies are from the Fermi level, and states are counted down to −12 eV, or −17 for Cr 3d, Ga 4s and Ga 4p. A shell may have gaps between its marks, so its centre is a mean and needn't be a level. Weight in a distant band can pull a mark far out, and the centre too.", "Densities of states are of both spins, and are converged to about 5%, except beside narrow peaks and in dips. Those at the Fermi level are averaged over about 0.1 eV, so beside a steep edge they take in its tail.", "The rest of the states lies in shells that aren't named, such as most elements' outer s, or in no orbital, as between the atoms. Most metals' empty p shells aren't projected on, so their neighbours' counts and shares take in part of that weight.", "The remaining notes are on the crystal's structure and ground state.", "r²SCAN puts the magnetic metals Cr, Fe and Co too low in energy beside many of their compounds, so one that has been made can seem unstable, most of all where that element is among its competing phases.", "r²SCAN can give a metal moments that are too large, or that the real one lacks, and can choose the wrong order.", "r²SCAN's large moments on Mn made several metals' volumes over 5% too large in our tests."], "structure": {"cell": {"a": 4.161, "c": 3.347}, "sites": [["Mn", "2e", 0, 0.5, 0.5], ["Cr", "1a", 0, 0, 0], ["Ga", "1c", 0.5, 0.5, 0]], "relaxed_in": "r²SCAN", "starting_structure": "a calculated one from the Alexandria database"}, "values": {"filled_shells": {"Mn 3d": {"electrons_per_atom": 5.6, "centre_eV": -3.25, "lower_mark_eV": -4.6, "upper_mark_eV": -1.4}, "Cr 3d": {"electrons_per_atom": 4.9, "centre_eV": -2.61, "lower_mark_eV": -4.2, "upper_mark_eV": -0.9}, "Ga 4s": {"electrons_per_atom": 1.3, "centre_eV": -7.21, "lower_mark_eV": -9.3, "upper_mark_eV": -2.1}, "Ga 4p": {"electrons_per_atom": 2.9, "centre_eV": -3.49, "lower_mark_eV": -6.4, "upper_mark_eV": -0.9}}, "states_at_the_fermi_level_per_eV_per_atom": 0.45, "mean_states_per_eV_per_atom_in_ranges_from_the_fermi_level": {"−1.5 to 0 eV": 0.52, "−0.3 to 0 eV": 0.51, "0 to 0.3 eV": 0.48, "0 to 1.5 eV": 0.93}, "shares_at_the_fermi_level_percent": {"Mn 3d": 34, "Cr 3d": 32, "Ga 4p": 13, "Ga 4s": 5, "the rest": 16}, "states_at_the_fermi_level_per_eV_per_atom_of_its_element": {"Mn 3d": 0.31, "Cr 3d": 0.57, "Ga 4s": 0.082, "Ga 4p": 0.24}}, "ground_state": {"method": "r²SCAN", "program": "our DFT code", "energy_above_hull_meV_per_atom": 38, "magnetic_order": "ferrimagnetic"}, "notes_on_the_results": {"notes": ["Within 1.5 eV of the Fermi level the density of states, per eV and atom and averaged over about 0.1 eV, is highest (1.27) at +0.70 eV. Within 1.5 eV of the Fermi level it is lowest (0.39) at the lower end of that range.", "The remaining notes are on the crystal's structure and ground state.", "The crystal lies 38 meV per atom above another structure of this formula, one built by analogy with a form of Mn₂CrAl, in space group Fm-3m."]}, "run_times": {"this_property": ["Our DFT code, r²SCAN single point with density of states (4 atoms, 891 k-points, 5,120-point k-mesh for the density of states, spin-polarised): 58 s on 4 vCPUs (Intel Xeon)."]}}